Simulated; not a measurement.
{"material": "amorphous C₄₉H₂₄Si₁₇N₁₀ at 1.893 g/cm³", "family": "covalent amorphous films", "design": {"base": "C", "second": "N", "second_percent": 10, "third": "Si", "third_percent": 17, "fourth": "H", "fourth_percent": 24, "packing": 70}, "nominal_atomic_percent": {"C": 49.0, "H": 24.0, "N": 10.0, "Si": 17.0}, "method": "Learned potentials (NEPs) cooled 6 melts of about 120 atoms (starting temperature 3500 to 4000 K) at 7.7 to 35 K/ps, at the design's density. Of several coolings of each, the amorphous one of lowest energy was annealed by the learned potential PET-MAD. The amorphous ones were 6 from NEP89. r²SCAN+rVV10 then relaxed each glass's atoms at 0 K. Springs hindered gas molecules from forming while it was hot, and where there is Si they also hinder any O from bonding to C or H. The density is an input. So fast a quench leaves far more dangling bonds than a real film has, and the composition may really crystallise or unmix. VASP then calculated the cells in r²SCAN+rVV10 at one k-point, without spin. A cell counts as relaxed if no force is over 0.15 eV/Å. A learned potential proposes how the ions follow a strain or a field, and directions in which it slides are pinned. That can leave one cell's modulus a fifth too high. The moduli are Voigt's averages, an upper bound. Neighbours are counted within 0.4 Å of the sum of their covalent radii but not across four-membered rings, and their means are over the atoms other than hydrogen. The mean bond length averages each kind of bond's median, and leaves out bonds to hydrogen. The formation energy is from the elements' crystals and molecules, whose runs had their own cutoff and k-meshes, with no correction. The electrons' responses are plain r²SCAN's. The spectrum is of independent electrons on a finer mesh, with the empty bands raised by HSE06's shift. The index is at 633 nm, from ε∞ in a finite field, with that spectrum's dispersion. A defect's absorption can pull a cell's index below √ε∞.", "check_against_measurements": {"summary": "Against measurements on deposited films, at their measured densities, this method's mean error, and its root-mean-square error in a change, were: Young's modulus 15% high and 31% (9 cases, and 4 with no value); index 31% high and 76% (10 cases, and 7 with no value); dielectric constant κ 4% low and 23% (13 cases, and 1 with no value). Over amorphous materials of all sorts, they were 1% high and 2% for 50 bond lengths, and 1% high and 13% for 53 coordination numbers. The index did no better than predicting no change. No formation energy or thermal conductivity was compared.", "properties": {"Young's modulus": {"bar": "missed, with an error in a change of 31%, against a bar of 22% and 143% for predicting no change", "least_change_taken_as_resolved": "37%"}, "dielectric constant κ": {"bar": "missed, with an error in a change of 23%, against a bar of 15% and 40% for predicting no change", "least_change_taken_as_resolved": "27%"}, "mean bond length": {"bar": "missed, with an error in a change of 2.7% among films, against a bar of 2% and 22% for predicting no change", "least_change_taken_as_resolved": "4%"}, "mean coordination number": {"bar": "missed, with an error in a change of 13% (15% among films), against a bar of 10% and 69% for predicting no change", "least_change_taken_as_resolved": "17%"}}, "failed": {"refractive index": "an error in a change of 76%, against a bar of 3.5% and 18% for predicting no change"}}, "density_g_per_cm3": {"mean": 1.893, "standard_error": 0.0, "cells": 6}, "youngs_modulus_gpa": {"mean": 104.743, "standard_error": 2.202, "cells": 6}, "mean_coordination": {"mean": 3.315, "standard_error": 0.011, "cells": 6}, "mean_bond_length_angstrom": {"mean": 1.654, "standard_error": 0.006, "cells": 6}, "formation_energy_ev_per_atom": {"mean": 0.05, "standard_error": 0.017, "cells": 6}, "pressure_gpa": {"mean": -1.289, "standard_error": 0.389, "cells": 6}, "reuss_lower_bound_on_youngs_modulus_gpa": 81.608, "neighbours": {"C": {"C": {"number": 2.057, "median_distance_angstrom": 1.428}, "H": {"number": 0.443, "median_distance_angstrom": 1.093}, "N": {"number": 0.023, "median_distance_angstrom": 1.411}, "Si": {"number": 0.656, "median_distance_angstrom": 1.88}}, "H": {"C": {"number": 0.907, "median_distance_angstrom": 1.093}, "Si": {"number": 0.081, "median_distance_angstrom": 1.481}}, "N": {"C": {"number": 0.111, "median_distance_angstrom": 1.411}, "H": {"number": 0.028, "median_distance_angstrom": 1.019}, "Si": {"number": 2.792, "median_distance_angstrom": 1.753}}, "Si": {"C": {"number": 1.893, "median_distance_angstrom": 1.88}, "H": {"number": 0.115, "median_distance_angstrom": 1.481}, "N": {"number": 1.648, "median_distance_angstrom": 1.753}, "Si": {"number": 0.279, "median_distance_angstrom": 2.362}}}, "notes_on_the_results": {"remarks": ["Cell 1 gave no response to a field. The electrons didn't reach self-consistency.", "Cell 2 gave no response to a field. Its ε∞ was very uneven or far too large, as a level in the gap can make it, and is left out.", "Cell 3 gave no response to a field. Its ε∞ was very uneven or far too large, as a level in the gap can make it, and is left out.", "Cell 4 gave no response to a field. Its gap in r²SCAN is under 0.25 eV, which is too narrow for a finite field.", "HSE06's highest filled and lowest empty levels at Γ, which may be a defect's, lie 1.70, 1.01, 0.59, 0.37 eV apart in the cells. It puts the six levels on each side of the gap 0.59 eV further apart, on average, than r²SCAN does."]}, "run_times": ["melt and quenches on learned NEPs in LAMMPS, and an anneal on PET-MAD-S 1.6, 6 runs (118 to 123 atoms): 3,474 to 4,091 s each on 4 vCPUs (Intel Xeon).", "r²SCAN+rVV10 relaxation in VASP, 6 runs (118 to 123 atoms): 332 to 1,405 s each on 16 vCPUs (AMD EPYC, Intel Xeon).", "r²SCAN response to a field in VASP, with no result, 2 runs: 61 to 2,512 s each on 16 vCPUs (Intel Xeon).", "r²SCAN+rVV10 elastic constants in VASP, 6 runs (118 to 123 atoms): 622 to 1,808 s each on 16 vCPUs (AMD EPYC, Intel Xeon).", "HSE06 levels in VASP, 4 runs (118 to 123 atoms): 83 to 126 s each on 16 vCPUs (AMD EPYC, Intel Xeon).", "r²SCAN optical spectrum in VASP, 4 runs (118 to 123 atoms): 294 to 738 s each on 16 vCPUs (Intel Xeon).", "r²SCAN response to a field in VASP, 2 runs (118 to 123 atoms): 1,081 to 1,353 s each on 16 vCPUs (Intel Xeon).", "r²SCAN+rVV10 force constants in VASP, 2 runs (118 to 123 atoms): 641 to 894 s each on 16 vCPUs (AMD EPYC).", "a step, with no result: 10,298 s on 16 vCPUs (AMD EPYC)."]}